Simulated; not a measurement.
{"formula": "Ba2Mo2F11", "space_group": "P3_2", "property": "refractive index and optical absorption", "method": {"name": "r²SCAN+U by independent particles, moved to HSE06's gap, without excitons, local fields, phonons or spin–orbit coupling", "program": "dft", "known_error": "We have no test on magnets, and in our tests on 54 other crystals with direct gaps over 1.2 eV, it missed the refractive index measured below the gap by 3% on average."}, "notes": ["In a magnet one shift for all transitions is crude, and those within an ion's own shell, which colour many such crystals, are missing.", "The onsets share the error of HSE06's gap. In our one test on a magnet of a 4d or 5d metal HSE06's gap was about 2 eV wider than the measured one, and in 44 magnetic insulators of 3d metals it missed by 0.7 eV on average.", "The remaining notes are on the crystal's structure and ground state.", "The gap in r²SCAN+U may be too narrow, but a U on Mo or W can also open a gap in a crystal that is really a metal.", "r²SCAN+U can choose the wrong magnetic order, or give one to a crystal that really has none."], "caution": "The crystal's structure or ground state is in some doubt; see the notes after the results.", "values": {"refractive_index_at_long_wavelengths": 1.6, "electronic_permittivity": 2.57, "refractive_index_at_589_nm": 1.61, "refractive_index_at_589_nm_by_polarisation": {"across c": 1.61, "along c": 1.6}, "birefringence_at_long_wavelengths": 0.003, "birefringence_at_589_nm": 0.009, "abbe_number": null, "onset_of_direct_absorption_at_1_per_μm_eV": 1.63, "onset_above_band_gap_eV": 0.01, "onset_of_direct_absorption_at_10_per_μm_eV": 6.13, "direct_absorption_at_589_nm_per_μm": 0, "efficiency_of_an_ideal_solar_cell_0.5_μm_thick_by_direct_absorption_percent": 6.8}, "structure": {"cell": {"a": 7.46, "c": 15.318}, "sites": [["Ba", "3a", 0.208, 0.2305, 0], ["Ba", "3a", 0.1409, 0.6434, 0.8142], ["Mo", "3a", 0.0514, 0.2731, 0.2346], ["Mo", "3a", 0.4895, 0.3065, 0.7493], ["F", "3a", 0.0206, 0.3403, 0.9045], ["F", "3a", -0.0169, 0.3877, 0.4118], ["F", "3a", 0.0934, 0.7462, 0.0698], ["F", "3a", 0.0764, 0.115, 0.5369], ["F", "3a", 0.2188, 0.5812, 0.269], ["F", "3a", 0.0385, 0.6979, 0.4989], ["F", "3a", 0.1447, 0.1904, 0.3441], ["F", "3a", 0.4734, 0.2818, 0.8743], ["F", "3a", 0.3781, 0.0222, 0.4425], ["F", "3a", 0.4374, 0.2572, 0.6174], ["F", "3a", 0.5932, 0.2301, 0.0609]], "relaxed_in": "r²SCAN+U (U = 2.7 eV on Mo)", "starting_structure": "a calculated one from the Materials Project"}, "ground_state": {"method": "r²SCAN+U", "program": "dft", "energy_above_hull_meV_per_atom": 105, "magnetic_order": "ferromagnetic", "kind_of_order_is_decided_in_this_method": false}, "notes_on_the_results": {"notes": ["Every transition is moved up by 0.08 eV, which makes the least direct gap 1.63 eV, as in HSE06. That is also its band gap, to within 0.02 eV.", "The transition across r²SCAN+U's least direct gap, at L, is weak: its Kane energy 2|p|²/m is 0.01 eV, as a mean over polarisations (0.01 across c and 0.02 along c). Several states lie at each end, and the Kane energy is summed over those at one end. No transition at that point up to 3.0 eV higher has a mean Kane energy of 1 eV.", "Up to 9 eV, the mean ε₂, smoothed by 0.1 eV, has peaks of 0.27 at 4.6 eV, 0.57 at 6.3 eV and 0.78 at 7.3 eV.", "The mean index rises by 0.0337 from 656 to 486 nm, for an Abbe number of 18.0, which doesn't count, since the crystal absorbs at or near those wavelengths.", "Sunlight (AM1.5G) offers 24.9 mA/cm² above the band gap of 1.62 eV, of which a film 500 nm thick on a mirror, with no reflection at its front, absorbs 5.8. With only the radiative loss of a perfect absorber with that gap, a film's efficiency would be 6.8%.", "The remaining notes are on the crystal's structure and ground state.", "The crystal's relaxation moved far from the starting structure.", "Another structure of this formula, one from the Materials Project in space group P3_2 too but with its atoms arranged differently, lies 29 meV per atom below the crystal.", "The magnetic order is undecided, since the lowest states are too close to rank with confidence."]}, "run_times": {"this_property": ["HSE06 single point with band energies, 2 runs (45 atoms, 9 k-points, bands at 3 k-points, spin-polarised): 2.2 to 3.6 min each on 32 vCPUs (Intel Xeon).", "PBEsol+U single point, 2 runs (45 atoms, 4 k-points, spin-polarised): 19 to 25 s each on 4 vCPUs (Intel Xeon).", "PBEsol+U search for the lowest filling of the orbitals (45 atoms, 4 k-points, spin-polarised, light settings): 7.2 min on 4 vCPUs (Intel Xeon).", "r²SCAN+U single point with independent-particle optics (45 atoms, 72 k-points, 405 bands, k·p interpolation between the k-points, spin-polarised): 7.7 min on 16 vCPUs (Intel Xeon).", "r²SCAN+U single point with independent-particle optics (45 atoms, 72 k-points, 1 k-point for the optics, 127 empty bands, spin-polarised): 5.5 min on 16 vCPUs (Intel Xeon).", "Together these used 7.1 vCPU-hours."]}}